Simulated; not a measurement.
{"formula": "SrCa(OH)2Br2", "space_group": "P3m1", "property": "relaxed structure and formation energy", "method": {"name": "r²SCAN", "program": "dft", "known_error": "On oxides and halides in our tests, it missed measured formation enthalpies by 0.07 eV per atom and volumes by 1% on average. Its competing phases and elements may have used any of our builds. Put on one zero, their energies agreed within 0.13 meV per atom in nine of ten, but about one magnetic run in fifty ended in another state."}, "notes": ["A learned potential took the relaxation's first steps, and DFT finished it. No distortion of lower symmetry was looked for, except any that an order of spins or orbitals brings, so the crystal may be unstable against one.", "The hull is built from a list of measured and predicted phases of these elements, in the same method. Most of those were relaxed by a learned potential and then loosely by DFT, which in a few left the potential's cell as it was.", "The formation energy leaves out zero-point energy, which matters with so much hydrogen.", "A label such as O1 counts that element's sites, in the structure's order.", "Our list of phases has no other structure of this formula, so none was compared.", "The gap in r²SCAN is typically 20 to 30% too narrow, by our tests."], "structure": {"cell": {"a": 4.064, "c": 10.469}, "sites": [["Sr", "1a", 0, 0, 0], ["Ca", "1b", "1/3", "2/3", 0.5002], ["O", "1c", "2/3", "1/3", 0.4462], ["O", "1c", "2/3", "1/3", 0.9338], ["H", "1c", "2/3", "1/3", 0.3538], ["H", "1c", "2/3", "1/3", 0.8414], ["Br", "1a", 0, 0, 0.6853], ["Br", "1b", "1/3", "2/3", 0.2005]], "relaxed_in": "r²SCAN", "before_relaxation": {"source": "a calculated one from the Open Quantum Materials Database", "space_group": "P3m1", "cell": {"a": 4.036, "c": 10.508}, "sites": [["Sr", "1a", 0, 0, 0], ["Ca", "1b", "1/3", "2/3", 0.4963], ["O", "1c", "2/3", "1/3", 0.4395], ["O", "1c", "2/3", "1/3", 0.9308], ["H", "1c", "2/3", "1/3", 0.3463], ["H", "1c", "2/3", "1/3", 0.8377], ["Br", "1a", 0, 0, 0.682], ["Br", "1b", "1/3", "2/3", 0.1987]]}}, "values": {"formation_energy_eV_per_atom": -2.182, "energy_above_hull_meV_per_atom": 12, "cohesive_energy_eV_per_atom": 4.29, "band_gap_eV": 5.12, "gap_is_direct": true, "least_direct_gap_eV": 5.12, "density_g_per_cm3": 3.57, "volume_Å3_per_atom": 18.72, "magnetic_order": "none", "dimensions_of_bonding": 3, "is_polar": true, "nearest_neighbours_Å": {"O–H": 0.97, "Ca–O": 2.41, "Sr–O": 2.45, "H–Br": 2.84}, "neighbours": {"Sr": "3 O at 2.45 Å and 4 Br (3 at 3.15 and 1 at 3.29 Å)", "Ca": "3 O at 2.41 Å and 4 Br (3 at 3.04 and 1 at 3.14 Å)", "O1": "1 H at 0.97 Å and 3 Ca at 2.41 Å", "O2": "1 H at 0.97 Å and 3 Sr at 2.45 Å", "H1 and H2": "1 O at 0.97 Å, facing 3 Br at 2.84 to 2.86 Å (O–H···Br 124 to 125°)", "Br1": "3 H at 2.86 Å (bonded to other atoms), 3 Ca at 3.04 Å and 1 Sr at 3.29 Å", "Br2": "3 H at 2.84 Å (bonded to other atoms), 1 Ca at 3.14 Å and 3 Sr at 3.15 Å"}, "lowest_mixture_of_other_formulas": [{"formula": "Ca(OH)Br", "space_group": "P6_3mc", "share_of_atoms": 0.5, "formation_energy_eV_per_atom": -2.185, "structure_is_from": "OQMD"}, {"formula": "Sr(OH)Br", "space_group": "C2/m", "share_of_atoms": 0.5, "formation_energy_eV_per_atom": -2.203, "structure_is_from": "the Materials Project"}], "energy_above_that_mixture_meV_per_atom": 12}, "notes_on_the_results": {"notes": ["Through its 3 O and 4 Br, Sr shares edges with 6 Sr, and corners with 6 Ca. Through its 3 O and 4 Br, Ca shares edges with 6 Ca, and corners with 6 Sr.", "The formation energy is relative to fcc Sr (ferromagnetic in r²SCAN, unlike the real metal; the moments lower that metal by about 8 meV per Sr atom), fcc Ca, O₂ molecules, H₂ molecules and solid Br₂.", "No moments survive from a start with parallel spins.", "The band gap is direct, at Γ."]}, "run_times": {"relaxation_and_ground_state": ["The learned potential PET-MAD, first guess at the structure, which DFT may not use (8 atoms): 11 s on 4 vCPUs (Intel Xeon).", "r²SCAN single point, 2 runs (8 atoms): 8 s (72 k-points, spin-polarised) and 10 s (243 k-points) on 4 vCPUs (Intel Xeon).", "r²SCAN relaxation (8 atoms, 72 k-points, 6 steps): 12 s on 4 vCPUs (Intel Xeon).", "r²SCAN single point with band energies, 2 runs (8 atoms, 72 k-points): 5 s (bands at 4 k-points) and 11 s (bands at 57 k-points) on 4 vCPUs (Intel Xeon).", "Together these used 3.8 vCPU-minutes."]}}